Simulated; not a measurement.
{"formula": "LaY3Se6", "space_group": "P2_1/m", "property": "surface energy and band edges", "of": {"face": "(0 0 1)", "termination": "half a plane of Y, with Se at 0.40 Å beneath it as cut"}, "method": {"name": "r²SCAN+rVV10 on a slab, with HSE06 for the band edges that are marked so", "program": "dft", "known_error": "In our tests on ten faces, ionisation energies were on average 0.4 eV off in HSE06 and 0.8 in r²SCAN, and up to 1.1 and 1.7 too low (MgO), and seven faces' affinities 0.3 and 0.4 eV off on average, and up to 0.9 and 1.2; the surface energy is untested."}, "notes": ["The cut leaves half of one plane on each side, and a face that ends in a whole plane can have very different values.", "The cut breaks 16.7 Y–Se (2.84 to 3.04 Å) and 4.2 La–Se (3.11 Å) bonds per nm², for the two new faces together.", "The slab is bare and stoichiometric. A learned potential (PET-OMat) chose its cut and starting positions, from which r²SCAN+rVV10 relaxed it, with its middle held. A reconstruction may have been missed."], "caution": "Some of these results are doubtful; see the notes after them.", "structure": {"cell": {"a": 11.585, "b": 4.147, "c": 11.878, "beta": 109.15}, "sites": [["La", "2e", 0.0496, 0.25, 0.196], ["Y", "2e", 0.1597, 0.25, 0.5868], ["Y", "2e", 0.4422, 0.25, 0.3339], ["Y", "2e", 0.6799, 0.25, 1], ["Se", "2e", 0.1195, 0.25, 0.9646], ["Se", "2e", 0.3917, 0.25, 0.5567], ["Se", "2e", 0.4813, 0.25, 0.1141], ["Se", "2e", 0.7342, 0.25, 0.7712], ["Se", "2e", 0.8024, 0.25, 0.2501], ["Se", "2e", 0.9163, 0.25, 0.5931]], "relaxed_in": "r²SCAN+rVV10", "starting_structure": "a calculated one from the Alexandria database", "slab": {"atoms": 40, "thickness_A": 22.4, "surface_cell": {"a": 4.15, "b": 11.58, "gamma": 90.0}}}, "values": {"surface_energy_J_per_m2": 1.01, "ionisation_energy_eV": 4.83, "electron_affinity_eV": 3.78, "ionisation_energy_hse06_eV": 5.06, "electron_affinity_hse06_eV": 3.64, "gap_at_face_eV": 1.05, "tensile_surface_stress_averaged_over_directions_N_per_m": -0.8, "outer_atoms_move_out_from_slab_middle_A": {"Y": -0.47}}, "ground_state": {"method": "r²SCAN+rVV10", "program": "dft", "energy_above_hull_meV_per_atom": 0, "magnetic_order": "none"}, "notes_on_the_results": {"notes": ["Relaxing forms new Y–Se bonds of 2.75 Å in place of severed ones.", "It moves Se atoms by up to 1.5 Å, so the values are of a face that has rearranged, and may no longer end as it was cut.", "Another cut of this face gives 0.98 J/m².", "The remaining notes are on the crystal's structure and ground state.", "At its size, the gap in r²SCAN+rVV10 is typically 20 to 40% too narrow, by our tests, and can be under half the real one."]}, "run_times": {"this_property": ["The learned potential PET-OMat, first guess at the structure, which DFT may not use (20 atoms): 10 s on 4 vCPUs (Intel Xeon).", "The learned potential PET-OMat, screening and relaxations of candidate slabs, 3 runs (at most 128 atoms): from 32 s (1 face) to 5.1 min (13 faces) on 16 vCPUs, summing to 6.2 min.", "r²SCAN+rVV10 relaxation in a fixed cell, 8 runs (cell with vacuum): from 22 s (40 atoms, 8 k-points, 5 steps) to 1.9 min (40 atoms, 8 k-points, 6 steps) on 16 vCPUs, summing to 8.1 min.", "r²SCAN+rVV10 single point, 9 runs: from 9 s (20 atoms, 35 k-points) to 2.6 min (100 atoms, 7 k-points, cell with vacuum) on 16 vCPUs (Intel Xeon), summing to 6.8 min.", "r²SCAN+rVV10 single point, 8 runs (20 atoms): from 26 s (6 k-points, cell with vacuum) to 71 s (10 k-points, cell with vacuum) on 4 vCPUs (Intel Xeon), summing to 5.3 min.", "r²SCAN+rVV10 single point with band energies, 5 runs: from 12 s (20 atoms, 36 k-points, bands at 1 k-point) to 5.8 min (100 atoms, 7 k-points, bands at 15 k-points, cell with vacuum) on 16 vCPUs (Intel Xeon), summing to 10 min.", "r²SCAN+rVV10 single point with band energies (20 atoms, 18 k-points, bands at 1 k-point): 22 s on 4 vCPUs (Intel Xeon).", "HSE06 single point (20 atoms, 36 k-points): 64 s on 32 vCPUs (Intel Xeon).", "HSE06 single point, 4 runs (cell with vacuum): from 49 s (20 atoms, 6 k-points) to 6.2 min (60 atoms, 4 k-points) on 16 vCPUs (Intel Xeon), summing to 10 min.", "Together these used 12 vCPU-hours.", "These runs were for 4 cuts of its faces together."]}}